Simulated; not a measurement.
{"formula": "CsDyZnSe3", "space_group": "Cmcm", "property": "lattice thermal conductivity", "of": {"temperature_K": 600}, "method": {"name": "the phonons' Boltzmann equation with three-phonon, four-phonon and isotope scattering, and wave-like tunnelling between branches, on forces from r²SCAN+rVV10", "program": "Our DFT code, phono3py 4.13 and FourPhonon 1.3, with our own scripts for the force constants", "known_error": "In our test of r²SCAN near 300 K on 7 crystals with such strongly damped phonons, it was typically a factor of 1.4 from the measured value, and mostly too low."}, "notes": ["The conductivity is a mean over directions, for the perfect lattice as it is at 0 K, whether or not that survives to this temperature.", "The force constants were fitted to the forces in 118 randomly displaced supercells, with Born charges found by perturbation theory in our DFT code with r²SCAN.", "The strongest bonds set the cubic forces' share, which says little of a loosely held atom.", "The carriers' medians are weighted by the heat that each mode carries, and that of the free path needn't be the product of the other two. These medians follow whichever modes still carry the heat, so more scattering can raise them.", "The carriers' speed along a direction is only its part that way, and the figures that name no direction are of the mean.", "Branches are counted from the lowest at each wavevector.", "The phonons' mesh has 750 wavevectors, and a listed mode's share of the heat is that of all its equivalent wavevectors together. The modes nearest Γ also stand for the longer waves that the mesh misses, so their shares, and those of the lowest frequencies, depend on the mesh. The four-phonon rates are sampled at random, so the lifetime and share of a mode that is scattered mostly that way can be far off.", "Tunnelling between branches is in the conductivity, and is left out of the shares of the heat and of the medians.", "The 4f levels of Dy, which scatter phonons and hold heat in a real crystal, are left out.", "An element's sites are numbered in the order in which the structure lists them.", "Wavevectors q are in the reciprocal axes of the conventional cell. After ≡ comes the shortest equivalent one.", "Our tests of these vibrations against measurement had no crystal with a partly filled 4f shell in the core.", "The remaining notes are on the crystal's structure and ground state.", "Dy is calculated as trivalent, with its 4f electrons held in the core, so their moment and levels are left out. Its PAW file is pslibrary's, regenerated with an added f projector that was set by agreement with VASP.", "The gap in r²SCAN+rVV10 is usually too narrow, but the 4f levels that are left out, above all Pr's and Tb's, can really lie inside a wide gap, and make the real one narrower still."], "caution": "Some of these results are doubtful; see the notes after them.", "structure": {"cell": {"a": 4.119, "b": 15.79, "c": 10.877}, "sites": [["Cs", "4c", 0, 0.259, 0.25], ["Dy", "4a", 0, 0, 0], ["Zn", "4c", 0, 0.5407, 0.25], ["Se", "4c", 0, 0.9459, 0.25], ["Se", "8f", 0, 0.3809, 0.5582]], "relaxed_in": "r²SCAN+rVV10", "starting_structure": "a measured one from the Crystallography Open Database"}, "values": {"conductivity_W_per_m_K": 0.76, "conductivity_by_axis_W_per_m_K": {"a": 1.2, "b": 0.35, "c": 0.73}, "isotopically_pure_conductivity_W_per_m_K": 0.77, "conductivity_in_100_nm_grains_W_per_m_K": 0.67, "conductivity_by_axis_within_one_100_nm_grain_W_per_m_K": {"a": 1.1, "b": 0.3, "c": 0.66}, "frequency_below_which_heat_is_carried_in_100_nm_grains_cm-1": {"50%": 43, "90%": 134}, "percent_of_heat_by_the_lowest_three_branches_in_100_nm_grains": 49, "lattice_thermal_diffusivity_mm2_per_s": 0.55, "isochoric_heat_capacity_MJ_per_m3_K": 1.39, "heat_carriers": {"median_free_path_nm": 6.9, "median_speed_km_per_s": 1.5, "median_lifetime_ps": 4.8, "percent_of_heat_capacity_that_carries_half_the_heat": 2.0}, "heat_carriers_along_the_best_direction": {"median_speed_km_per_s": 1.3, "median_lifetime_ps": 4.3, "percent_of_heat_capacity_that_carries_half_the_heat": 1.7}, "heat_carriers_along_the_worst_direction": {"median_speed_km_per_s": 1.1, "median_lifetime_ps": 7.7, "percent_of_heat_capacity_that_carries_half_the_heat": 0.31}, "frequency_below_which_heat_is_carried_cm-1": {"50%": 39, "90%": 105}, "percent_of_heat_by_frequency_cm-1": {"0 to 20": 20, "20 to 40": 32, "40 to 60": 21, "60 to 80": 10, "80 to 100": 6, "100 to 120": 2, "120 to 140": 2, "140 to 160": 2, "160 to 180": 1, "over 180": 4}, "percent_of_heat_by_branch": {"1": 14, "2": 18, "3": 23, "4": 9, "5": 5, "6": 2, "7 to 36": 29}, "modes_that_carry_the_most_heat": [{"branch": 3, "at": "q = (1/15, 0, 0)", "equivalent_wavevectors": 2, "frequency_cm-1": 19, "speed_km_per_s": 3.5, "lifetime_ps": 30, "percent_of_heat": 3.3}, {"branch": 3, "at": "q = (1/15, 1/5, 0)", "equivalent_wavevectors": 4, "frequency_cm-1": 22, "speed_km_per_s": 3.3, "lifetime_ps": 11, "percent_of_heat": 1.7}, {"branch": 2, "at": "q = (0, 0, 1/5)", "equivalent_wavevectors": 2, "frequency_cm-1": 13, "speed_km_per_s": 2.0, "lifetime_ps": 35, "percent_of_heat": 1.6}, {"branch": 2, "at": "q = (1/15, 0, 1/5)", "equivalent_wavevectors": 4, "frequency_cm-1": 19, "speed_km_per_s": 2.2, "lifetime_ps": 19, "percent_of_heat": 1.5}, {"branch": 2, "at": "q = (1/15, 1/5, 1/5)", "equivalent_wavevectors": 8, "frequency_cm-1": 20, "speed_km_per_s": 2.1, "lifetime_ps": 12, "percent_of_heat": 1.4}, {"branch": 2, "at": "q = (1/15, 0, 0)", "equivalent_wavevectors": 2, "frequency_cm-1": 11, "speed_km_per_s": 2.1, "lifetime_ps": 36, "percent_of_heat": 1.4}, {"branch": 3, "at": "q = (1/15, 1/5, 1/5)", "equivalent_wavevectors": 8, "frequency_cm-1": 29, "speed_km_per_s": 2.6, "lifetime_ps": 7.3, "percent_of_heat": 1.4}, {"branch": 3, "at": "q = (0, 1/5, 0)", "equivalent_wavevectors": 2, "frequency_cm-1": 11, "speed_km_per_s": 2.6, "lifetime_ps": 34, "percent_of_heat": 1.4}], "heat_capacity_weighted_anharmonic_linewidth_percent_of_frequency": 4.5, "cubic_forces_at_classical_thermal_displacements_percent_of_harmonic": 29, "four_phonon_percent_of_heat_carrying_phonons_scattering": 21, "tunnelling_percent_of_conductivity": 14}, "ground_state": {"method": "r²SCAN+rVV10", "program": "our DFT code", "energy_above_hull_meV_per_atom": 0, "magnetic_order_without_4f_moments": "none"}, "notes_on_the_results": {"notes": ["The conductivity would be 28% higher without four-phonon scattering, and 1% lower in the relaxation-time approximation.", "Our own correction for the longest sound waves, which phono3py's mesh samples poorly, gives 8% of the conductivity.", "The grains' walls are taken to scatter every phonon. The conductivity in grains includes 0.11 W/(m K) of tunnelling, which was calculated again with the walls' scattering added to the modes' widths. The values by axis within one grain include tunnelling.", "Tunnelling isn't calculated again for the mean values without four-phonon scattering and with one isotope of each element, but is held at 0.11 W/(m K).", "By the fitted force constants, the lowest optical mode at Γ is 37 cm⁻¹, with 40% of its kinetic energy on Cs, 33% on Dy and 26% on Se (17% on Se2); and the lowest mode of the waves that double the cell, at the zone-boundary point q = (1, 0, 0) ≡ (0, 1, 0), is 20 cm⁻¹, moving the atoms mostly along c, with 45% of its kinetic energy on Se (26% on Se2 and 19% on Se1), 38% on Dy and 13% on Zn. Under 40 cm⁻¹ the fit can be off by tens of cm⁻¹, and can hide a weak instability. A mode can be low because its atoms are heavy, so these shares needn't show which atom is held most loosely.", "At 600 K its phonons are strongly damped. Heat then also shifts their frequencies, which is left out, and can change the value by a third or more.", "A separate calculation of its harmonic spectrum, by frozen waves, found no imaginary mode at its own wavevectors."]}, "run_times": {"this_property": ["Drawing of randomly displaced supercells: 2 s on 4 vCPUs (AMD EPYC).", "Our DFT code, r²SCAN+rVV10 single point, 122 runs: from 9 s (48 atoms, 4 k-points) to 75 s (60 atoms, 18 k-points) on 16 vCPUs (AMD EPYC), summing to 51 min.", "Our DFT code, r²SCAN DFPT permittivity and Born charges with their ground state (12 atoms, 81 k-points, 768-point k-mesh for the field's response in a reduced basis): 10 min on 16 vCPUs (AMD EPYC).", "phono3py and FourPhonon, phonon Boltzmann transport with three-phonon scattering and randomly sampled four-phonon processes, after a fit of force constants to given forces (12 atoms, 750 three-phonon q-points): 3.9 min on 16 vCPUs (AMD EPYC).", "Together these used 17 vCPU-hours."]}}